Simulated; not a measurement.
{"formula": "Au2(Se2O5)(SeO3)2", "space_group": "C2/c", "property": "point defect", "of": {"defect": "interstitial H"}, "method": {"name": "r²SCAN supercell at one k-point, searched from several starting structures in PBEsol, corrected for its size, and set against HSE06's band edges", "program": "VASP 6.6.1, with our DFT code for the band edges and the permittivity, and pydefect 0.10.1 for the correction"}, "notes": ["Charges from +1 to −1 were calculated, in a supercell of 102 atoms whose images lie 12.0 Å apart. There, at one mean-value k-point, away from Γ, VASP relaxed eleven defect structures with PBEsol, and then, with r²SCAN, the best at each charge that the defect held. A relaxation stops, often at its first step in the second functional, once it is predicted to gain under 4 meV more in the first or 8 meV in the second, and that gain is counted. One that runs out of steps may have up to 50 meV left. The size correction (after Kumagai and Oba) uses a static permittivity of 5.4 to 10.7 by axis.", "Only its likeliest places were calculated, so a lower one may have been missed. Only the nearest neighbours are listed, so longer bonds may be left out. HSE06 often makes so wide a gap too narrow, by a few tenths of an eV or, in the widest, by over 2 eV, so levels may lie further from one edge or both than is given, and one just inside the true gap may be missed. The edges' error also passes into the formation energies of charged states, and of those with a shallow or localised carrier.", "The remaining notes are on the crystal's structure and ground state.", "In our tests on compounds of Rh, Ir, Pd, Pt or Au with oxygen or a halogen, the gap in r²SCAN was typically 30 to 50% narrower than HSE06's, which may itself be too wide."], "caution": "Some of these results are doubtful; see the notes after them.", "values": {"host_band_gap_eV": 2.98, "stable_charges": [1, 0], "further_charges_may_be_stable": true, "transition_levels": [{"charges": "+1/0", "above_valence_band_eV": null, "below_conduction_band_eV": null}], "formation_energy_with_fermi_level_at_valence_band_top_eV": {"+1": -1.22, "0": null, "-1": 3.94}, "formation_energy_with_fermi_level_in_mid_gap_eV": 0.27, "growth_for_these_energies": {"chemical_potentials_from_elements_at_0_K_eV": {"H": -1.37}, "in_equilibrium_with": ["elemental Au", "solid SeO₂ from the Materials Project", "solid H₂SeO₃ from the Materials Project"]}, "unpaired_electrons": {"+1": 0, "0": 1}}, "structure": {"cell": {"a": 20.503, "b": 4.189, "c": 13.412, "beta": 115.25}, "sites": [["Au", "4a", 0, 0, 0], ["Au", "4c", 0.25, 0.25, 0], ["Se", "8f", 0.0757, 0.2509, 0.2486], ["Se", "8f", 0.1675, 0.2377, 0.5877], ["O", "4e", 0, 0.0173, 0.25], ["O", "8f", 0.0342, 0.3575, 0.1096], ["O", "8f", 0.0966, 0.0102, 0.499], ["O", "8f", 0.1285, 0.0451, 0.7537], ["O", "8f", 0.1772, 0.4122, 0.4777], ["O", "8f", 0.2337, 0.0501, 0.1243]], "relaxed_in": "r²SCAN", "starting_structure": "a measured one from the Crystallography Open Database"}, "ground_state": {"method": "r²SCAN", "program": "our DFT code", "energy_above_hull_meV_per_atom": 0, "magnetic_order": "none"}, "notes_on_the_results": {"notes": ["Aligned by the mean electrostatic potential, HSE06's valence-band top lies 0.64 eV below r²SCAN's, and its conduction-band bottom 0.46 eV above r²SCAN's, whose gap is 1.88 eV with the supercell's settings. These values leave out spin–orbit coupling, which widens the ground state's gap by 0.05 eV. Unless it is said below, a deep level stays put while those edges move, so its depth changes by that edge's shift.", "It isn't known whether the defect can turn negative.", "At a charge of +1, it has 1 O at 0.98 Å. At a charge of 0 the defect has the localised electron. 43% of its orbital is on one Au, with 38% in all on four O nearby. The Au's 4 bonds to O, of 1.99 to 2.02 Å, lengthen by between 0.10 and 0.14 Å. Farther out, one H at 2.63 Å moves most, by 0.59 Å.", "At a charge of −1 it or the atoms near it can rearrange, but the best such structure that was found misses being stable by 0.11 eV where it comes nearest: it has 1 O at 1.02 Å, and 4 O atoms have moved 0.6 to 0.7 Å off their sites.", "By these energies the crystal can't form from O₂ at 1000 K and 1 bar (−1.10 eV for O), so the growth that needs the least of that gas is taken, whether or not it is the best. From H₂ gas at 1000 K and 1 bar, whatever else that would form, H⁺ costs −1.88 eV with the Fermi level at the valence-band top.", "The following capture's numbers are only for information, and aren't settled, since the energy of one of its two charges isn't. At a charge of 0 the defect can capture a hole from the valence-band top, which frees 2.07 eV. The atoms then move, by 6.8 amu^½ Å in mass-weighted distance, and give 0.69 eV to phonons, so the emission peaks at 1.38 eV. Of that relaxation, 0.15 eV is the correction for the cell's size, mostly for the ions' polarisation beyond it. The motion and its forces are only those within the cell. By the forces that set off that motion, the phonons' mean energy is 62 meV, and so the Huang–Rhys factor is 11. That makes the band 0.49 eV wide at half its height in the cold, and 0.53 eV at 300 K. The two states' parabolas cross 0.70 eV up, which is the classical barrier to capture without light. Any error in HSE06's gap passes into these energies.", "At a charge of 0 the electron is loosely trapped. In our tests such ones came out up to 1.1 eV deeper than in HSE06, so that charge's energy and levels aren't settled.", "These numbers aren't settled, and are only for information. With the Fermi level at the valence-band top, the formation energy came out at 0.85 eV at a charge of 0. A localised carrier's energy is from an orbital of the distorted cell without it, and moves with its band edge from r²SCAN to HSE06. Counted from the valence-band top, the runs put the level (+1/0) at 2.07 eV.", "Steam and hydrogen's other gaseous compounds are counted only as solids at 0 K, so in a crystal that hydrogen reduces easily the true formation energy is higher. With the Fermi level less than 1.22 eV above the valence-band top its energy is below zero, so it would form until it had pushed the Fermi level back."], "on_the_method": {"known_error": "This sort of defect wasn't checked systematically, but donors' levels deeper than 0.1 eV were 0.4 eV from measured ones on average, and anion vacancies' 0.6 eV; formation energies were 0.5 eV off for Schottky and Frenkel pairs, nearly all in halides, and a like calculation of neutral oxygen vacancies was 0.8 eV off."}}, "run_times": {"this_property": ["Our DFT code, r²SCAN single point (34 atoms, 24 k-points): 18 s on 4 vCPUs (AMD EPYC).", "Our DFT code, HSE06 single point with band energies (34 atoms, 24 k-points, bands at 3 k-points): 4.2 min on 32 vCPUs (AMD EPYC).", "Our DFT code, r²SCAN single point with band energies (34 atoms, 48 k-points, bands at 4 k-points): 16 s on 16 vCPUs (AMD EPYC).", "Our DFT code, r²SCAN DFPT Γ-point phonons, permittivity and Born charges with their ground state (34 atoms, 40 k-points, further k-points of its own for the field's response): 3.6 min on 16 vCPUs (AMD EPYC).", "pydefect, finite-size charge corrections, 18 runs: 2 to 4 s each on 4 vCPUs (AMD EPYC), summing to 44 s.", "Its runs, timed or not, include those on the perfect crystal, and any on an element, but not those behind its hull of competing phases."]}}